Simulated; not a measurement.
{"formula": "NiSe2", "space_group": "Pa-3", "property": "magnetic ordering temperature, exchange couplings and magnons", "method": {"name": "r²SCAN linear response, with a classical Monte Carlo", "program": "The DFT code and UppASD 6.0.2", "known_error": "On insulators it came within a fifth of the measured ordering temperature for 10 of 16 in our first test, but within a quarter for only 3 of 11 in a second, where it gave 0.5 to 5 times the measured one."}, "notes": ["These values belong to the calculated collinear order, which may well not be the real one, and another order would have others.", "The spins are turned slightly, with all the electrons free to relax, and the energy is mapped on E = −Σ J e·e over pairs of unit vectors, so a positive J favours parallel spins.", "The response is on a k-mesh of 64 points, with 252 empty bands and a smearing of 0.05 eV.", "The model leaves out anisotropy, which can hold a collinear order against a small gain.", "The Curie–Weiss temperature is much rougher than an ordering temperature, and can have the wrong sign where couplings compete.", "A coupling's neighbours are the number of such pairs that an atom of its first site has, on average.", "With the same couplings, quantum spins S would have mean-field and Curie–Weiss temperatures (S + 1)/S times as large as these classical ones.", "For Cr, Mn, Fe and Ni, r²SCAN's couplings are about 1.1 to 1.7 times too strong (judging by Alaei et al., arXiv:2504.15764). Classical spins order too low, which partly hides that in the temperature.", "The remaining notes are on the crystal's structure and ground state.", "r²SCAN's large moments can open a gap in a chalcogenide or pnictide of Fe, Co or Ni that is really a metal, as FeSe is, though a real gap may also be over twice as wide.", "r²SCAN can choose the wrong magnetic order, or give one to a crystal that really has none."], "caution": "Some of these results are doubtful; see the notes after them.", "structure": {"cell": {"a": 6.034}, "sites": [["Ni", "4a", 0, 0, 0], ["Se", "8c", 0.3861, 0.3861, 0.3861]], "relaxed_in": "r²SCAN", "starting_structure": "a measured one from the Crystallography Open Database"}, "values": {"neel_temperature_K": null, "mean_field_temperature_K": null, "curie_weiss_temperature_K": -509, "model_keeps_the_order": false, "magnon_bandwidth_meV": null, "mean_spins_with_what_they_induce_μB": {"Ni": 1.58}, "chief_couplings": [{"pair": "Ni–Ni", "distance_Å": 4.27, "neighbours": 12, "spins": "67% opposed", "J_meV": {"from": -12.1, "to": -6.9}}, {"pair": "Ni–Ni", "distance_Å": 6.03, "neighbours": 2, "spins": "opposed", "J_meV": -3.7}, {"pair": "Ni–Ni", "distance_Å": 6.03, "neighbours": 4, "spins": "parallel", "J_meV": -0.6}, {"pair": "Ni–Ni", "distance_Å": 7.39, "neighbours": 24, "spins": "33% opposed", "J_meV": {"from": -2.1, "to": 0.7}}, {"pair": "Ni–Ni", "distance_Å": 8.53, "neighbours": 12, "spins": "67% opposed", "J_meV": {"from": 0.3, "to": 0.7}}]}, "measured": ["Measurements find no magnetic order, down to 1.6 K, by NMR and magnetic susceptibility (a Pauli paramagnet; Inoue et al., Journal of the Physical Society of Japan, 1980)."], "ground_state": {"method": "r²SCAN", "program": "dft", "energy_above_hull_meV_per_atom": 0, "magnetic_order": "antiferromagnetic"}, "notes_on_the_results": {"notes": ["In this calculation it is an insulator. That is judged on a k-mesh, between whose points so narrow a gap may close.", "All of one atom's couplings add up to: Ni +53.1 meV. In such a sum each counts as positive where it favours this order. The model fades them out between 7 and 14 Å, and each sum is of the faded ones, though the chief couplings are given whole. Pairs that the crystal's symmetry relates have different couplings in this order, which no Heisenberg model on a rigid lattice would give. One cause may be that the order strains the cell, so that the pairs' lengths differ from those listed by up to 0.02 Å. The couplings are therefore averaged for all but the magnons, and then add up to: Ni +29.1 meV. In the model, parallel spins lie 80 meV per spin above this order, with the structure held.", "Cooled in UppASD, the model ends in another collinear order, 4.1 meV per spin below this order. That gain is 22.1% of the cooled state's energy. In that state the Ni–Ni pairs at 4.27 Å that are opposed in this order have a mean cosine of 0.00, and the Ni–Ni pairs at 4.27 Å that are parallel in this order have a mean cosine of −1.00.", "In a classical Monte Carlo (UppASD) the cooled state orders at 66 K, against 144 K in mean field. Since that state isn't the collinear order that was calculated, neither of its temperatures is given as a value. Couplings from small turns may not hold so far from the calculated order, so they suggest only that turning some spins would lower it.", "The remaining notes are on the crystal's structure and ground state.", "In its magnetic order, a distortion strains the crystal by up to 0.2% and shifts atoms by up to 0.02 Å, which is averaged out in the structure that is given."]}, "run_times": {"this_property": ["r²SCAN single point (24 atoms, 48 k-points, spin-polarised, light settings): 30 s on 16 vCPUs (AMD EPYC).", "r²SCAN single point with exchange couplings (24 atoms, 64 k-points, spin-polarised): 15 min on 16 vCPUs (AMD EPYC).", "UppASD, classical Heisenberg Monte Carlo temperature scan with the model's ground state and spin waves (8 spins and 800 couplings per cell, supercells of some thousands of spins): 45 s on 16 vCPUs (AMD EPYC).", "Together these used 4.3 vCPU-hours."]}}